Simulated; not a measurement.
{"material": "amorphous Ta₇₀Si₃₀ oxide", "nominal_atomic_percent": {"O": 70.15, "Si": 8.96, "Ta": 20.9}, "how_its_cells_were_made": "The learned potential PET-MAD-S 1.6 cooled 6 melts of about 100 atoms (starting temperature 4300 to 4500 K) at 95 to 99 K/ps, with its pressure corrected to DFT's, to 45% of their starting temperature, and then to 300 K in a few ps. VASP, in r²SCAN+rVV10 without spin, then relaxed each glass's atoms and volume at 0 K. Springs kept the hot anions from pairing. So fast a quench leaves more disorder than a real glass has, and the composition may really crystallise or unmix.", "cell": "Number 2 of 6. One cell's values scatter about the glass's.", "atoms_in_the_cell": {"O": 73, "Si": 9, "Ta": 22}, "structure": {"method": "A learned potential's quench, last relaxed in r²SCAN+rVV10 by our DFT code.", "cubic_cell_side_angstrom": 11.403, "positions_angstrom": {"O": [[1.1, 4.13, 1.8], [4.66, 8.84, 8.44], [6.22, 10.67, 7.37], [4.3, 3.3, 8.79], [3.68, 8.57, 1.29], [7.87, 8.63, 6.19], [0.85, 10.92, 10.24], [5.25, 4.64, 2.35], [1.51, 5.8, 4.82], [8.21, 10.25, 3.98], [10.34, 8.0, 10.77], [2.03, 7.93, 3.41], [4.09, 6.17, 5.89], [7.19, 7.76, 1.47], [5.15, 0.49, 1.39], [2.86, 4.01, 3.6], [0.37, 6.52, 8.53], [6.73, 7.17, 8.61], [0.52, 1.4, 0.98], [2.37, 1.43, 10.38], [9.72, 7.86, 8.11], [5.52, 10.03, 5.16], [1.95, 1.25, 3.27], [6.0, 10.14, 11.14], [7.87, 4.51, 2.68], [3.2, 9.11, 6.04], [0.49, 9.88, 7.89], [6.95, 1.02, 5.18], [10.51, 8.55, 5.63], [2.47, 11.17, 1.03], [6.81, 2.19, 7.33], [7.34, 1.2, 9.85], [2.5, 4.63, 7.37], [10.07, 6.86, 1.64], [0.57, 3.62, 5.6], [1.93, 4.02, 10.79], [6.3, 4.61, 8.02], [3.66, 10.5, 3.46], [4.65, 4.31, 0.03], [0.64, 1.14, 8.12], [10.55, 6.11, 6.26], [8.71, 5.5, 9.03], [7.7, 5.53, 0.49], [10.46, 4.84, 3.55], [4.16, 0.68, 6.41], [4.28, 6.26, 8.64], [1.58, 7.29, 6.64], [8.86, 1.43, 2.92], [8.41, 6.92, 3.95], [9.62, 2.21, 7.86], [3.36, 2.53, 1.21], [7.9, 5.97, 6.58], [4.88, 3.56, 5.98], [11.01, 11.31, 3.01], [2.81, 6.18, 1.6], [8.91, 3.02, 5.09], [11.2, 2.48, 3.39], [6.93, 3.81, 10.35], [6.94, 2.35, 1.09], [5.87, 9.54, 2.55], [8.09, 11.25, 1.01], [10.01, 9.42, 1.61], [0.99, 8.12, 1.05], [11.01, 2.47, 10.16], [9.93, 3.41, 1.26], [8.9, 0.01, 6.43], [4.47, 7.92, 4.07], [5.27, 7.52, 10.75], [0.09, 3.9, 8.09], [10.85, 5.27, 10.84], [4.57, 1.75, 3.74], [5.08, 1.69, 10.46], [2.83, 10.88, 8.28]], "Si": [[1.25, 11.12, 8.65], [0.48, 1.2, 2.67], [4.86, 9.46, 3.78], [7.4, 5.8, 8.12], [10.77, 8.19, 0.94], [1.52, 0.48, 11.37], [11.09, 2.41, 8.55], [2.38, 7.74, 1.83], [5.22, 7.49, 9.14]], "Ta": [[9.01, 7.19, 5.68], [3.59, 0.65, 2.39], [9.31, 3.26, 3.13], [6.61, 0.62, 0.13], [9.16, 10.93, 2.56], [3.45, 2.98, 10.55], [4.26, 10.21, 7.16], [3.42, 4.39, 1.89], [8.32, 6.42, 2.07], [0.76, 5.13, 6.78], [0.87, 4.26, 3.83], [5.22, 1.81, 5.45], [7.35, 10.38, 5.86], [6.48, 4.13, 0.88], [6.23, 2.65, 9.16], [4.33, 4.91, 7.29], [8.45, 1.84, 6.45], [2.88, 7.41, 5.08], [5.57, 8.72, 0.82], [11.39, 8.22, 7.23], [10.21, 6.56, 9.56], [0.04, 3.68, 0.19]]}}, "density": {"method": "The volume that VASP's r²SCAN+rVV10 gave after the learned potential's quench.", "known_error": "It was 4% from the measured density (root mean square) in 45 oxide glasses and dense films.", "g_per_cm3": 6.05}, "thermal_conductivity": {"method": "Calculated by the harmonic theory of Allen and Feldman, in r²SCAN+rVV10 without spin, by our plane-wave PAW DFT code. That relaxed the cell's atoms again at its volume, to 0.003 eV/Å, and found its force constants by perturbation theory, at 500 eV and Γ. They were interpolated to 4×4×4 wavevectors, with the long-ranged forces of the Born charges. A mode's diffusivity sums its couplings to the others by the heat flux, and we gave that sum's delta function a Gaussian's standard deviation of 1.2 meV, which is four spacings of the lower half of the modes. The modes have Bose–Einstein statistics, and the structure is frozen at every temperature. Anharmonicity, the long free paths of sound waves, any electrons' heat and a film's interfaces are left out.", "known_error": "It usually reads low, and it failed its check on films. For about 55 bulk oxide glasses at room temperature, it gave a median 0.8 of the measured value, and 0.65 to 1.1 for eight in ten. About a quarter of those were measured as diffusivities, which we multiplied by our own heat capacities. For 19 oxide and nitride films the median was 0.8 too, but that range was 0.5 to 1.6, and it predicted the changes between one laboratory's films no better than assuming none. In–Zn and In–Ga–Zn oxides read 0.45 to 0.75, and no oxide of Hf or Zr could be checked. Other temperatures are nearly unchecked, and the cold values can be much lower still, as Si₃N₄'s was at 100 K.", "at_300_k_w_per_m_k": 0.597, "along_x_y_and_z_at_300_k_w_per_m_k": [0.605, 0.612, 0.573], "by_temperature_w_per_m_k": {"100 K": 0.311, "150 K": 0.416, "200 K": 0.492, "250 K": 0.55, "300 K": 0.597, "400 K": 0.663, "500 K": 0.705, "600 K": 0.732}}, "dielectric_response": {"method": "Perturbation theory in r²SCAN+rVV10 by our DFT code, on a shifted 2×2×2 mesh, with the ions' part from the harmonic modes at Γ. One soft mode can dominate that part in a cell.", "known_error": "These weren't themselves checked against measurements. In 356 oxide cells both constants were a median 2% above those of a method in VASP, whose static constant erred by about 25% against measured oxides. That one was 1.6 to 1.8 times too high for five of nine films with much La or Zr, and only 0.4 to 0.6 of the four highest measured constants, those of Nb₂O₅, SrTa₂O₆, LaLuO₃ and a bismuth borate.", "electronic_dielectric_constant": 3.6, "static_dielectric_constant": 12.4, "mean_born_charges_e": {"O": -2.25, "Si": 3.99, "Ta": 5.84}}, "run_times": ["r²SCAN+rVV10 relaxation, perturbation theory with a field and Allen–Feldman sums in our DFT code (104 atoms): 601 s on 16 vCPUs (AMD EPYC)."]}